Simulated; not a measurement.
{"formula": "Ca8In2Sn", "space_group": "C2/m", "property": "Bader charges", "method": {"name": "r²SCAN, with Bader's analysis of the density", "program": "our DFT code", "known_error": "In our tests on over 100 crystals, our DFT code's and VASP's mean charges of an element differed by 0.01 e in the median, and by about 0.3 e at most, in perchlorates, where our DFT code's match a calculation with all the electrons."}, "notes": ["Sites are numbered by element in the order of the structure's list, and are given only where an element's atoms differ by 0.05 e or more.", "A Bader charge is not an oxidation state: in a salt it's usually smaller, and in an alloy it also counts how the atoms share the space.", "Our own script averages the atoms' charges, and gives any maximum of the density on a bond between two like atoms of a non-metal or metalloid to those atoms.", "Electrons between the atoms, as in an electride, count as an atom's unless the density has a maximum there.", "The values leave out spin–orbit coupling."], "caution": "The crystal's structure or ground state is in some doubt; see the notes after the results.", "structure": {"cell": {"a": 18.838, "b": 5.443, "c": 7.688, "beta": 111.59}, "sites": [["Ca", "4i", 0.099, 0, 0.4442], ["Ca", "4i", 0.1656, 0, 0.9477], ["Ca", "4i", 0.3007, 0, 0.7084], ["Ca", "4i", 0.4768, 0, 0.2216], ["In", "4i", 0.3218, 0, 0.312], ["Sn", "2a", 0, 0, 0]], "relaxed_in": "r²SCAN", "starting_structure": "a calculated one from the Alexandria database"}, "values": {"mean_charges_e": {"Ca": 1.18, "In": -3.2, "Sn": -3.07}, "charges_of_unlike_sites_e": {"Ca1": 1.08, "Ca2": 1.25, "Ca3": 1.18, "Ca4": 1.23}, "mean_basin_volumes_Å3": {"Ca": 19.5, "In": 70.0, "Sn": 70.5}}, "ground_state": {"method": "r²SCAN", "program": "our DFT code", "energy_above_hull_meV_per_atom": 28, "magnetic_order": "ferromagnetic", "kind_of_order_is_decided_in_this_method": false}, "notes_on_the_results": {"notes": ["The remaining notes are on the crystal's structure and ground state.", "The magnetic order is undecided, since a rougher run with opposed spins, which are slight within the atomic spheres, ended near or below parallel spins and wasn't followed up. DFT often gives a metal weak moments that the real one lacks, so this one's may not be real."]}, "run_times": {"this_property": ["Our DFT code, r²SCAN single point with Bader charges, 2 runs (11 atoms, 243 k-points, spin-polarised): 56 s to 2.4 min each on 16 vCPUs (AMD EPYC)."]}}